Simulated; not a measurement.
{"formula": "Rb2HfTeO6", "space_group": "Fm-3m", "property": "Bader charges", "method": {"name": "r²SCAN, with Bader's analysis of the density", "program": "our DFT code", "known_error": "In our tests on over 100 crystals, our DFT code's and VASP's mean charges of an element differed by 0.01 e in the median, and by about 0.3 e at most, in perchlorates, where our DFT code's match a calculation with all the electrons."}, "notes": ["A Bader charge is not an oxidation state: in a salt it's usually smaller, and in an alloy it also counts how the atoms share the space.", "Our own script averages the atoms' charges, and gives any maximum of the density on a bond between two like atoms of a non-metal or metalloid to those atoms.", "The values leave out spin–orbit coupling.", "The remaining notes are on the crystal's structure and ground state.", "The gap in r²SCAN is typically 20 to 30% too narrow, by our tests."], "structure": {"cell": {"a": 8.106}, "sites": [["Rb", "8c", 0.25, 0.25, 0.25], ["Hf", "4a", 0, 0, 0], ["Te", "4b", 0.5, 0.5, 0.5], ["O", "24e", 0.2597, 0, 0]], "relaxed_in": "r²SCAN", "starting_structure": "a calculated one from the Alexandria database"}, "values": {"mean_charges_e": {"Rb": 0.83, "Hf": 2.74, "Te": 3.45, "O": -1.31}, "mean_basin_volumes_Å3": {"Rb": 18.9, "Hf": 10.2, "Te": 8.5, "O": 12.8}}, "ground_state": {"method": "r²SCAN", "program": "our DFT code", "energy_above_hull_meV_per_atom": 14, "magnetic_order": "none"}, "run_times": {"this_property": ["Our DFT code, r²SCAN single point with Bader charges (10 atoms, 7×7×7 k-mesh): 10 s on 4 vCPUs (Intel Xeon)."]}}